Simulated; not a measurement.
{"formula": "VW3Se8", "space_group": "P-6m2", "property": "phonon spectrum", "method": {"name": "harmonic phonons by finite displacements in r²SCAN+rVV10", "program": "The DFT code for the forces and phonopy 4.13 for the interpolation, with our own scripts for the force constants and sums", "known_error": "In our tests on crystals that r²SCAN makes magnetic metals, the highest optical frequency at Γ, without any longitudinal shift, was typically 4% from the measured one and at worst 19% (12 crystals), but it gave a stable ferromagnet (hcp Co) a large imaginary mode in two programs."}, "notes": ["The force constants are from frozen waves at 4 distinct wavevectors, on a superlattice that is at least 6 Å across. The softest waves were calculated again with more k-points.", "The electrons are smeared by 0.15 eV, which weakens any anomaly that comes from the Fermi surface.", "The sums over the modes are given whether or not the crystal survives to each temperature, and leave out anharmonicity, thermal expansion, the electrons' part and the spins' part.", "The k-points can move a metal's low modes far: in our tests a denser mesh raised one by half in one metal, and made a large imaginary one real in another.", "The spectrum is that of this magnetic state, and weak moments that the real metal lacks could hide an instability.", "An instability that the Fermi surface causes between the calculated wavevectors could be missed, as could a weak one to a uniform strain.", "The Debye temperature is that of a Debye spectrum with the same mean frequency, and can lie far from the usual one, which rests on the sound waves.", "The dispersion's lines are in the reciprocal axes of the conventional cell, and run from Γ up to the wave that doubles the primitive cell. A point with * is interpolated, which is least sure for the lowest branches, and can make a real mode imaginary. On a superlattice under 10 Å across, a low mode with * can be off by half or more, as one was in our test of HfVGe.", "The values leave out spin–orbit coupling.", "The remaining notes are on the crystal's structure and ground state.", "r²SCAN+rVV10 can give a metal moments that are too large, or that the real one lacks, and can choose the wrong order."], "caution": "Some of these results are doubtful; see the notes after them.", "structure": {"cell": {"a": 3.31, "c": 26.272}, "sites": [["V", "1a", 0, 0, 0], ["W", "1d", "1/3", "2/3", 0.5], ["W", "2h", "1/3", "2/3", 0.2466], ["Se", "2g", 0, 0, 0.4368], ["Se", "2h", "1/3", "2/3", 0.0604], ["Se", "2i", "2/3", "1/3", 0.1833], ["Se", "2i", "2/3", "1/3", 0.3098]], "relaxed_in": "r²SCAN+rVV10", "starting_structure": "a calculated one, made by putting other elements into a structure from the Materials Project or the Crystallography Open Database and relaxing it with the learned potential PET-OMat"}, "values": {"has_imaginary_modes": null, "highest_frequency_cm-1": 361, "optical_frequencies_at_gamma_cm-1": [12, 12, 12, 12, 22, 22, 24, 26, 39, 129, 129, 174, 174, 175, 175, 175, 175, 230, 248, 248, 248, 248, 248, 248, 251, 252, 254, 282, 282, 307, 307, 309, 361], "frequencies_at_zone_boundary_cm-1": {"A": [6, 6, 7, 7, 13, 14, 15, 15, 22, 22, 31, 38, 129, 129, 174, 174, 175, 175, 175, 175, 230, 248, 248, 248, 248, 248, 248, 251, 252, 254, 282, 282, 307, 307, 309, 361], "M": [98, 99, 100, 113, 119, 122, 123, 124, 130, 130, 131, 150, 173, 184, 193, 193, 194, 199, 212, 213, 214, 230, 231, 231, 240, 240, 241, 258, 258, 258, 264, 265, 265, 272, 286, 332], "L": [98, 99, 100, 113, 119, 121, 123, 124, 130, 130, 131, 150, 173, 184, 193, 193, 194, 199, 212, 213, 214, 230, 231, 231, 240, 240, 241, 258, 258, 258, 264, 265, 265, 272, 286, 332]}, "dispersion_cm-1": {"(ζ, 0, 0)": {"ζ = 0": [0, 0, 0, 12, 12, 13, 13, 22, 22, 24, 26, 39, 129, 129, 174, 174, 175, 175, 175, 175, 229, 247, 247, 248, 248, 248, 248, 251, 252, 254, 282, 282, 307, 307, 309, 361], "ζ = 1/4*": [67, 68, 69, 70, 74, 75, 77, 80, 99, 100, 101, 129, 140, 165, 184, 184, 185, 201, 201, 203, 207, 226, 227, 228, 244, 245, 245, 266, 267, 268, 282, 283, 283, 284, 311, 321], "ζ = 1/2": [98, 99, 100, 113, 119, 122, 123, 124, 130, 130, 131, 150, 173, 184, 193, 193, 194, 199, 212, 213, 214, 230, 231, 231, 240, 240, 241, 258, 258, 258, 264, 265, 265, 272, 286, 332]}, "(ζ, ζ, 0)": {"ζ = 0": [0, 0, 0, 12, 12, 13, 13, 22, 22, 24, 26, 39, 129, 129, 174, 174, 175, 175, 175, 175, 229, 247, 247, 248, 248, 248, 248, 251, 252, 254, 282, 282, 307, 307, 309, 361], "ζ = 1/3*": [125, 126, 126, 126, 127, 128, 128, 138, 138, 138, 160, 163, 172, 176, 181, 203, 204, 204, 210, 210, 210, 212, 213, 214, 244, 244, 244, 251, 252, 252, 257, 266, 266, 266, 304, 322], "ζ = 1/2": [98, 99, 100, 113, 119, 122, 123, 124, 130, 130, 131, 150, 173, 184, 193, 193, 194, 199, 212, 213, 214, 230, 231, 231, 240, 240, 241, 258, 258, 258, 264, 265, 265, 272, 286, 332]}, "(0, 0, ζ)": {"ζ = 0": [0, 0, 0, 12, 12, 13, 13, 22, 22, 24, 26, 39, 129, 129, 174, 174, 175, 175, 175, 175, 229, 247, 247, 248, 248, 248, 248, 251, 252, 254, 282, 282, 307, 307, 309, 361], "ζ = 1/4*": [3, 3, 7, 10, 10, 14, 14, 20, 22, 22, 29, 38, 129, 129, 174, 174, 175, 175, 175, 175, 229, 247, 247, 248, 248, 248, 248, 251, 252, 254, 282, 282, 307, 307, 309, 361], "ζ = 1/2": [6, 6, 7, 7, 13, 14, 15, 15, 22, 22, 31, 38, 129, 129, 174, 174, 175, 175, 175, 175, 230, 248, 248, 248, 248, 248, 248, 251, 252, 254, 282, 282, 307, 307, 309, 361]}}, "density_of_states": {"bin_width_cm-1": 20, "percent_of_modes": [0, 1, 2, 4, 6, 9, 9, 3, 5, 10, 10, 7, 12, 12, 5, 2, 2, 0, 0]}, "mean_frequency_cm-1": 191, "mean_frequency_by_element_cm-1": {"V": 259, "W": 165, "Se": 192}, "debye_temperature_of_the_mean_frequency_K": 366, "widest_gap_cm-1": 0, "zero_point_energy_meV_per_atom": 35.4, "vibrational_free_energy_meV_per_atom": {"50 K": 35, "100 K": 32, "200 K": 16, "298 K": -11, "600 K": -136, "1000 K": -360}, "vibrational_entropy_J_per_K_mol_atoms": {"50 K": 2.7, "100 K": 9.3, "200 K": 21.7, "298 K": 30.5, "600 K": 47.2, "1000 K": 59.8}, "isochoric_heat_capacity_J_per_K_mol_atoms": {"50 K": 5.5, "100 K": 14.0, "200 K": 21.1, "298 K": 23.1, "600 K": 24.5, "1000 K": 24.8}, "isochoric_specific_heat_at_298_K_J_per_g_K": 0.224, "mean_on_site_force_constant_N_per_m": {"V": 221, "W": 366, "Se": 189}, "rms_displacement_along_one_axis_at_298_K_Å": null, "rms_displacement_along_one_axis_at_0_K_Å": null, "rms_displacement_by_axis_at_298_K_Å": null}, "ground_state": {"method": "r²SCAN+rVV10", "program": "dft", "energy_above_hull_meV_per_atom": 6, "magnetic_order": "ferromagnetic", "kind_of_order_is_decided_in_this_method": false}, "notes_on_the_results": {"notes": ["The mode of 6 cm⁻¹ at A is within the calculation's noise of zero, and so might be imaginary.", "The zone's boundary is listed only where a wave doubles the cell. The softest mode there has 54% of its kinetic energy on Se and 39% on W, and moves the atoms mostly perpendicular to c.", "The spectrum has no gap wider than 6 cm⁻¹.", "A mode at Γ or on the zone's boundary is too soft, beside the calculation's noise, to be sure of its frequency or that it's real, so the displacements are unsettled and may be far off, and the sums at 50 to 200 K are less sure than the rest.", "It's calculated as a metal, without LO–TO splitting, so if the real crystal has a gap, the top of each band of modes may be too low.", "The forces are those of its calculated ferromagnetic order at 0 K.", "The remaining notes are on the crystal's structure and ground state.", "The magnetic order is undecided, since the lowest states are too close to rank with confidence.", "The V ions lie on a symmetry axis and, by a rough count from the net moment, may have their d level partly filled, and no run started from a Jahn–Teller distortion that alternates from ion to ion. So r²SCAN+rVV10 could have missed a gap that needs such a distortion, or an order of the orbitals or charges.", "The ground state's bands, in r²SCAN+rVV10, touch or overlap only slightly, and that functional can close a real gap."]}, "run_times": {"this_property": ["r²SCAN+rVV10 single point, 52 runs (spin-polarised): from 25 s (12 atoms, 384 k-points) to 8.2 min (24 atoms, 600 k-points) on 16 vCPUs (AMD EPYC), summing to 2.7 h.", "phonopy, phonon spectrum and thermal properties from given force constants (12 atoms): 2 s on 4 vCPUs (AMD EPYC).", "phonopy, phonon density of states from given force constants (12 atoms): 1 s on 4 vCPUs (AMD EPYC).", "phonopy, phonon dispersion from given force constants (12 atoms): 2 s on 4 vCPUs (AMD EPYC).", "Together these used 43 vCPU-hours."]}}